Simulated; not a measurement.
{"formula": "FeRh4Ga5", "space_group": "P4/mmm", "property": "plasma frequency and Fermi velocity", "method": {"name": "r²SCAN", "program": "The DFT code and BoltzTraP2 26.3.1", "known_error": "In our tests on 28 metals, its plasma frequencies missed the measured ones by 13% in the median and were mostly too high, most of all in the magnets Fe and FeSn, at 1.7 and 2.6 times the measured."}, "notes": ["BoltzTraP2 interpolated the bands from 2460 irreducible k-points. The sums over the Fermi surface are at 300 K, without spin–orbit coupling. The plasma frequency is Drude's, unscreened. All electrons are taken to have one mean free path λ, which isn't calculated. Correlations that make electrons heavier are left out.", "These are the figures of the magnetic order that is given, and can change much with that order.", "The remaining notes are on the crystal's structure and ground state.", "r²SCAN puts the magnetic metals Cr, Fe and Co too low in energy beside many of their compounds, so one that has been made can seem unstable, most of all where that element is among its competing phases.", "r²SCAN can give a metal moments that are too large, or that the real one lacks, and can choose the wrong order."], "caution": "The crystal's structure or ground state is in some doubt; see the notes after the results.", "structure": {"cell": {"a": 2.973, "c": 15.145}, "sites": [["Fe", "1a", 0, 0, 0], ["Rh", "2g", 0, 0, 0.1999], ["Rh", "2g", 0, 0, 0.4003], ["Ga", "1d", 0.5, 0.5, 0.5], ["Ga", "2h", 0.5, 0.5, 0.097], ["Ga", "2h", 0.5, 0.5, 0.2985]], "relaxed_in": "r²SCAN", "starting_structure": "a calculated one from the Alexandria database"}, "values": {"plasma_frequency_eV": 3.37, "rms_fermi_velocity_1e5_m_per_s": 4.57, "resistivity_times_mean_free_path_1e-16_ohm_m2": 22.6, "lowest_plasma_frequency_eV": 2.81, "highest_plasma_frequency_eV": 3.62, "resistivity_times_mean_free_path_along_best_axis_1e-16_ohm_m2": 19.4, "resistivity_times_mean_free_path_along_worst_axis_1e-16_ohm_m2": 33.5}, "ground_state": {"method": "r²SCAN", "program": "dft", "energy_above_hull_meV_per_atom": 44, "magnetic_order": "antiferromagnetic"}, "notes_on_the_results": {"notes": ["The plasma frequency is 3.62 eV in the ab plane and 2.81 along c, with a root mean square of 3.37. On their own k-mesh, these sums have 0.28 states per eV and atom at the Fermi level.", "The resistivity times λ is 19.4 × 10⁻¹⁶ Ω m² in the ab plane and 33.5 along c, with a harmonic mean of 22.6.", "The remaining notes are on the crystal's structure and ground state.", "In its magnetic order, a distortion strains the crystal by up to 0.4%, which is averaged out in the structure that is given."]}, "run_times": {"this_property": ["r²SCAN single point with band energies, 17 runs (20 atoms, 576 k-points, spin-polarised): from 64 s (bands at 68 k-points) to 3.9 min (bands at 351 k-points) on 16 vCPUs, summing to 36 min.", "BoltzTraP2, band interpolation and Boltzmann transport, 5 runs (20 atoms, 26 bands): from 5 s (68 irreducible k-points) to 47 s (2,460 irreducible k-points) on 4 vCPUs (AMD EPYC), summing to 75 s.", "Together these used 9.6 vCPU-hours."]}}